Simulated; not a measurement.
{"formula": "In4As3P", "space_group": "Pmm2", "property": "a calculation that gave no result", "of": {"calculation": "a search for hops in a learned potential", "settings": {"ion": "P", "by": "interstitial"}}, "method": {"name": "a search for hops in a learned potential, for the crystal as relaxed in r²SCAN+rVV10", "program": "UPET 0.3.1, and the DFT code"}, "caution": "The crystal's structure or ground state is in some doubt; see the notes after the results.", "structure": {"cell": {"a": 4.264, "b": 8.531, "c": 6.032}, "sites": [["In", "1a", 0, 0, 0], ["In", "1b", 0, 0.5, 0.0151], ["In", "2h", 0.5, 0.2559, 0.4998], ["As", "1c", 0.5, 0, 0.2544], ["As", "2g", 0, 0.2536, 0.7538], ["P", "1d", 0.5, 0.5, 0.2532]], "relaxed_in": "r²SCAN+rVV10", "starting_structure": "a calculated one from the Materials Project"}, "ground_state": {"method": "r²SCAN+rVV10", "program": "dft", "energy_above_hull_meV_per_atom": 2, "magnetic_order": "none"}, "notes_on_the_results": {"notes": ["No barrier is given for interstitial P, since the search in the learned potential failed to reach the saddle of a hop that may decide the barrier, and a second search, in PET-OMat, gave no sound path either. So DFT had no sound path to calculate. The search ran in the learned potential PET-MAD, in a supercell of 48 atoms that repeats every 10.4 Å, with the crystal's lattice held. The interstitial and its saddles were then relaxed again in a cell of 288 atoms (20.0 Å), whose energies are given. The potential has no notion of charge. The interstitial can rest in several forms. Form A is a pair of P atoms 2.14 Å apart that share one P site. Form B, which is 0.02 eV lower, is a pair of P atoms 2.13 Å apart that share one P site. Form C, which is 0.03 eV lower, is at (0.12, 0.35, 0.12), with 1 As at 2.39 Å, 1 In at 2.44 Å and 1 P at 2.21 Å (1 atom of In has moved 1.0 Å). Form D, which is 0.04 eV higher, is a pair of P atoms 2.14 Å apart that share one P site. Energies are counted from the interstitial's lowest form. The interstitial's lowest hops are one from form B to form A, of 1.72 Å along ⟨212⟩, with its saddle at 0.18 eV; one from form B to form D, in which 2 atoms move, but not in step, by 1.77 and 1.76 Å, at 0.18 eV; one from form A to form D, of 1.66 Å along ⟨212⟩, at 0.19 eV; one from form C to form B, in which 2 atoms move together, by 1.90 and 1.16 Å, at 0.21 eV; one from form C to form C, of 2.62 Å along b, at 0.22 eV. Of 40 candidate hops, 15 were followed to a saddle. As the potential relaxes them, without DFT, the hops that it followed to a saddle cross the crystal along a at 0.45 eV, which is at best an upper limit. That figure doesn't count as a value. Halfway along, and roughly relaxed by the potential in the smaller cell, 2 hops whose saddles weren't reached lie at 0.21 eV and 0.22 eV. The search broke down there, so that is no result. Their bands had their highest images at 1.10 eV and 0.83 eV when given up, which is no result either. The search was then repeated with PET-OMat as the potential. As the potential relaxes them, without DFT, the hops that it followed to a saddle cross the crystal along a at 0.40 eV, which is at best an upper limit. That figure doesn't count as a value. As the potential relaxes it, a form of the interstitial has equivalent places 0.5 Å apart, which the search counts as one. No saddle was sought for the step between them, so if the path needs that step, the barrier may be higher. Halfway along, and roughly relaxed by the potential in the smaller cell, one hop whose saddle wasn't reached lies at 0.38 eV. The search broke down there, so that is no result. Its band had its highest image at 14.14 eV when given up, which is no result either. Every barrier, place, length and energy here, but the perfect crystal's, comes from structures that the learned potential relaxed and DFT didn't. Fixed settings of the search for hops, unless a run says otherwise: BFGS relaxes the defect's forms to 0.015 eV/Å or for 150 steps, whichever comes first. Each hop is first relaxed halfway along, in up to 5 of the roomiest ways past the atoms in between. Only hops that may bear on a barrier, and a few more, get a band, by one of those ways. Another way gets one only if its middle lies below that band's top, so a lower way can be missed. A band starts with 5 to 9 images between its ends, and has springs of 1 eV/Å² and the improved tangent. FIRE moves it to 0.3 eV/Å or for 25 steps, and then, with its top image climbing and looser limits for the others, to 0.04 eV/Å or for 80 steps. A band that passes a resting place is split there. A top image that hasn't settled is then moved on its own, by BFGS. A hop is given up if its ends relax to other places, if over 0.12 eV/Å is left on its top image, or if an atom jumps over 2.2 Å between images. In a larger cell BFGS relaxes each form and saddle to 0.01 eV/Å or for 110 steps, with a saddle kept from moving along its unstable mode, or along its band if none is found. It counts as lost there if its fastest atom's distance to one of its 4 nearest neighbours changes by over 0.3 Å. Any band still running 120 minutes into the search is stopped, and so is any relaxation at 180 minutes. Fixed settings of the denser bands in PET-MAD: up to 12 hops that still have no saddle, and may decide the easiest path or the barrier that was asked for, get such bands from two starts, and keep the lower. Those have 7 to 35 images between their ends, whatever number the run has set, and springs of 5 eV/Å². FIRE moves them whole for up to 250 steps, and only then do their top images climb, by BFGS. They are given up 220 minutes into the search, and in this potential the search's other two limits on time are 180 minutes longer than usual. Within one search, any second potential only recalculates the energies, with no atom moved, and its figures aren't given here.", "The remaining notes are on the crystal's structure and ground state.", "In r²SCAN+rVV10, a gap as narrow as this crystal's is often half the real one, or less."]}, "run_times": {"this_calculation": ["The learned potential PET-MAD, relaxations and nudged elastic bands for an interstitial's hops, then single points of the smaller cell in PET-OMat (49 atoms, at least 15 paths, minima and saddles relaxed again with 289 atoms): 4.2 h on 16 vCPUs (AMD EPYC).", "The learned potential PET-OMat, relaxations and nudged elastic bands for an interstitial's hops, then single points of the smaller cell in PET-MAD (49 atoms, at least 23 paths, minima and saddles relaxed again with 289 atoms): 3.3 h on 16 vCPUs (AMD EPYC).", "Together these used 120 vCPU-hours."]}}